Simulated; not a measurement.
{"formula": "Cs2Cd2AsP", "space_group": "P4mm", "property": "Bader charges", "method": {"name": "r²SCAN+rVV10, with Bader's analysis of the density", "program": "our DFT code", "known_error": "In our tests on over 100 crystals, our DFT code's and VASP's mean charges of an element differed by 0.01 e in the median, and by about 0.3 e at most, in perchlorates, where our DFT code's match a calculation with all the electrons."}, "notes": ["A Bader charge is not an oxidation state: in a salt it's usually smaller, and in an alloy it also counts how the atoms share the space.", "Our own script averages the atoms' charges, and gives any maximum of the density on a bond between two like atoms of a non-metal or metalloid to those atoms."], "caution": "The crystal's structure or ground state is in some doubt; see the notes after the results.", "values": {"mean_charges_e": {"Cs": 0.69, "Cd": 0.49, "As": -1.15, "P": -1.22}, "mean_basin_volumes_Å3": {"Cs": 37.1, "Cd": 20.4, "As": 33.0, "P": 31.5}}, "structure": {"cell": {"a": 4.581, "c": 8.558}, "sites": [["Cs", "1a", 0, 0, 0], ["Cs", "1b", 0.5, 0.5, 0.2891], ["Cd", "2c", 0.5, 0, 0.6503], ["As", "1a", 0, 0, 0.4641], ["P", "1b", 0.5, 0.5, 0.8257]], "relaxed_in": "r²SCAN+rVV10", "starting_structure": "a calculated one from the Open Quantum Materials Database"}, "ground_state": {"method": "r²SCAN+rVV10", "program": "our DFT code", "energy_above_hull_meV_per_atom": 2, "magnetic_order": "none"}, "notes_on_the_results": {"notes": ["The remaining notes are on the crystal's structure and ground state.", "The crystal's strongest bonds, judged by their lengths, formed layers before its relaxation, and now form a three-dimensional network.", "At its size, the gap in r²SCAN+rVV10 is typically 20 to 40% too narrow, by our tests, and can be under half the real one."]}, "run_times": {"this_property": ["Our DFT code, r²SCAN+rVV10 single point with Bader charges (6 atoms, 192 k-points): 21 s on 4 vCPUs (Intel Xeon)."]}}